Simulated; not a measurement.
{"formula": "LaHfRh2", "space_group": "P4/mmm", "property": "orbital make-up of the electronic states", "method": {"name": "r²SCAN, with Löwdin's projections of the states", "program": "our DFT code", "known_error": "In our tests on 61 crystals, our DFT code and VASP agreed within 0.05 eV on a centre and 1 point on a share nine times in ten, but another choice of orbitals often changes a share by 10 to 60% of itself, and typically moves a centre by 0.1 eV, or by 0.3 for an early metal's d and 0.7 for a metal's p."}, "notes": ["Our DFT code projects the states on free atoms' orbitals, made orthogonal by Löwdin's method, and our own script averages over energy, so counts and shares are approximate.", "A shell's centre is the mean energy of the middle 80% of its filled states, over all its element's atoms, and its marks are the means around their 10% and 90% points. Its count includes its share of the bonds, so a formally empty shell has one too.", "Energies are from the Fermi level, and states are counted down to −12 eV, or −17 for La 5d and Hf 5d. A shell may have gaps between its marks, so its centre is a mean and needn't be a level. Weight in a distant band can pull a mark far out, and the centre too.", "Densities of states are of both spins, and are converged to about 5%, except beside narrow peaks and in dips. Those at the Fermi level are averaged over about 0.1 eV, so beside a steep edge they take in its tail.", "The rest of the states lies in shells that aren't named, such as most elements' outer s, or in no orbital, as between the atoms. Most metals' empty p shells aren't projected on, so their neighbours' counts and shares take in part of that weight.", "The d shell of La is wide enough to take in part of the neighbours' states, so its weight in the filled states and at the Fermi level can be too high.", "The f shell of La is empty in the free atom, so its count is mixed in from other states, and its weight in the filled states and at the Fermi level depends much on the projection.", "These states are calculated without spin–orbit coupling, which would split Hf 5d."], "caution": "The crystal's structure or ground state is in some doubt; see the notes after the results.", "values": {"filled_shells": {"La 5d": {"electrons_per_atom": 2.3, "centre_eV": -2.23, "lower_mark_eV": -4.3, "upper_mark_eV": -0.3}, "La 4f": {"electrons_per_atom": 0.2, "centre_eV": -1.76, "lower_mark_eV": -3.5, "upper_mark_eV": -0.2}, "Hf 5d": {"electrons_per_atom": 2.8, "centre_eV": -3.15, "lower_mark_eV": -4.6, "upper_mark_eV": -0.8}, "Rh 4d": {"electrons_per_atom": 8.3, "centre_eV": -2.76, "lower_mark_eV": -4.1, "upper_mark_eV": -1.4}}, "states_at_the_fermi_level_per_eV_per_atom": 0.81, "mean_states_per_eV_per_atom_in_ranges_from_the_fermi_level": {"−1.5 to 0 eV": 0.57, "−0.3 to 0 eV": 0.66, "0 to 0.3 eV": 0.97, "0 to 1.5 eV": 0.8}, "shares_at_the_fermi_level_percent": {"La 5d": 36, "Rh 4d": 27, "Hf 5d": 19, "La 4f": 4, "the rest": 14}, "states_at_the_fermi_level_per_eV_per_atom_of_its_element": {"La 5d": 1.17, "La 4f": 0.13, "Hf 5d": 0.6, "Rh 4d": 0.44}}, "structure": {"cell": {"a": 3.28, "c": 7.366}, "sites": [["La", "1a", 0, 0, 0], ["Hf", "1b", 0, 0, 0.5], ["Rh", "2h", 0.5, 0.5, 0.2967]], "relaxed_in": "r²SCAN", "starting_structure": "a calculated one from the Alexandria database"}, "ground_state": {"method": "r²SCAN", "program": "our DFT code", "energy_above_hull_meV_per_atom": 92, "magnetic_order": "none"}, "notes_on_the_results": {"notes": ["Within 1.5 eV of the Fermi level the density of states, per eV and atom and averaged over about 0.1 eV, is highest (1.09) at the upper end of that range. Within 1.5 eV of the Fermi level it is lowest (0.34) at −0.70 eV.", "The remaining notes are on the crystal's structure and ground state.", "Another structure of this formula, one built by analogy with a form of HfZrRh₂, in space group Cmcm, lies 41 meV per atom below the crystal."]}, "run_times": {"this_property": ["Our DFT code, r²SCAN single point with density of states (4 atoms, 605 k-points, 3,600-point k-mesh for the density of states): 32 s on 4 vCPUs (Intel Xeon)."]}}